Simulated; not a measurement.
{"formula": "Pb2NdAl3O8", "space_group": "Pn-3m", "property": "phonon spectrum", "method": {"name": "harmonic phonons by finite displacements in r²SCAN", "program": "Our DFT code for the forces and phonopy 4.13 for the interpolation, with our own scripts for the force constants and sums", "known_error": "In our tests of r²SCAN on insulators without moments, the highest optical frequency at Γ, without any longitudinal shift, was typically 1.3% from the measured one (91 crystals) and the entropy at 298 K 1.2% (62), with nine in ten within about 6 and 4%, but one soft polar mode was 30% too low."}, "notes": ["The force constants are from frozen waves at 4 distinct wavevectors, on a superlattice that is at least 19 Å across.", "The LO–TO splitting is from Born charges and ε∞ found by perturbation theory in our DFT code with r²SCAN.", "The sums over the modes are given whether or not the crystal survives to each temperature, and leave out anharmonicity and thermal expansion.", "The sums also lack the part of the 4f electrons that are held in the core.", "An instability between the calculated wavevectors could be missed, as could a weak one to a uniform strain.", "The Debye temperature is that of a Debye spectrum with the same mean frequency, and can lie far from the usual one, which rests on the sound waves.", "The dispersion's lines are in the reciprocal axes of the conventional cell, and run from Γ up to the wave that doubles the primitive cell. A point with * is interpolated, which is least sure for the lowest branches, and can make a real mode imaginary. At ζ = 0 the longitudinal modes have their shift for that direction. Only the lowest and the highest modes are listed, and … stands for the rest.", "The vibrations are calculated without spin–orbit coupling, which can shift them with such heavy atoms.", "Our tests of these vibrations against measurement had no crystal with a partly filled 4f shell in the core.", "The remaining notes are on the crystal's structure and ground state.", "Nd is calculated as trivalent, with its 4f electrons held in the core, so their moment and levels are left out. Its PAW file is pslibrary's, regenerated with an added f projector that was set by agreement with VASP.", "The gap in r²SCAN is usually too narrow, but the 4f levels that are left out, above all Pr's and Tb's, can really lie inside a wide gap, and make the real one narrower still.", "With spin–orbit coupling a gap in r²SCAN is usually too narrow, so it needn't be nearer the real one than the gap without.", "The ground state's values with spin–orbit coupling are our DFT code's without it, plus the changes that VASP finds in r²SCAN, since our DFT code can't add it with our PAW files that hold 4f electrons in the core."], "caution": "Some of these results are doubtful; see the notes after them.", "values": {"has_imaginary_modes": null, "highest_frequency_cm-1": 980, "optical_frequencies_at_gamma_cm-1": [43, 43, 43, 49, 49, 49, 50, 50, 50, 52, 52, 52, 70, 70, 70, 77, 77, 81, 81, 87, 88, 88, 88, 104, 104, 104, 105, 105, 105, 111, 111, 111, 115, 115, 115, 128, 133, 133, 135, 135, 135, 149, 165, 165, 165, 166, 166, 166, 182, 193, 193, 193, 197, 197, 197, 199, 220, 220, 223, 223, 223, 245, 245, 245, 259, 259, 263, 263, 263, 263, 263, 263, 280, 280, 280, 284, 284, 284, 305, 305, 310, 310, 313, 319, 319, 331, 331, 331, 339, 339, 339, 356, 356, 356, 378, 378, 378, 379, 379, 379, 385, 385, 385, 389, 389, 389, 397, 397, 402, 402, 411, 415, 415, 415, 431, 485, 485, 485, 486, 486, 496, 497, 497, 497, 543, 543, 543, 548, 557, 568, 568, 568, 585, 585, 585, 654, 654, 654, 662, 662, 662, 849, 866, 866, 866, 887, 887, 887, 906, 906, 906, 922, 922, 928, 936, 936, 936, 943, 943, 974, 974, 974, 974, 974, 974], "frequencies_at_zone_boundary_cm-1": {"R": [9, 9, 34, 34, 34, 46, 46, 46, 47, 47, 47, 55, 55, 55, 71, 71, 81, 81, 86, 86, 86, 91, 91, 91, 93, 96, 96, 101, 110, 110, 110, 112, 112, 112, 122, 122, 122, 133, 133, 136, 141, 141, 141, 146, 159, 159, 173, 173, 173, 177, 177, 177, 179, 179, 179, 181, 181, 195, 204, 204, 204, 213, 213, 213, 222, 222, 222, 257, 257, 257, 262, 262, 262, 266, 294, 294, 304, 304, 304, 305, 307, 307, 307, 308, 308, 325, 325, 325, 331, 331, 331, 337, 337, 337, 344, 351, 351, 351, 352, 370, 370, 370, 375, 375, 375, 375, 375, 406, 406, 412, 412, 412, 419, 419, 419, 451, 451, 451, 464, 464, 464, 502, 504, 504, 504, 510, 510, 510, 535, 561, 561, 561, 567, 567, 567, 608, 608, 616, 616, 616, 634, 654, 654, 732, 858, 858, 858, 874, 882, 882, 882, 899, 899, 935, 935, 935, 940, 940, 941, 941, 941, 957, 961, 961, 961, 973, 973, 973], "M": [30, 30, 39, 39, 44, 44, 49, 49, 50, 50, 54, 54, 55, 55, 71, 71, 72, 72, 78, 78, 86, 86, 89, 89, 91, 91, 93, 93, 99, 99, 103, 103, 109, 109, 117, 117, 122, 122, 133, 133, 140, 140, 142, 142, 149, 149, 169, 169, 170, 170, 180, 180, 182, 182, 191, 191, 204, 204, 210, 210, 215, 215, 232, 232, 238, 238, 251, 251, 251, 251, 261, 261, 263, 263, 281, 281, 285, 285, 300, 300, 301, 301, 303, 303, 305, 305, 315, 315, 320, 320, 339, 339, 341, 341, 352, 352, 363, 363, 364, 364, 373, 373, 389, 389, 392, 392, 402, 402, 406, 406, 407, 407, 421, 421, 434, 434, 440, 440, 466, 466, 475, 475, 478, 478, 516, 516, 527, 527, 531, 531, 557, 557, 582, 582, 588, 588, 606, 606, 618, 618, 637, 637, 698, 698, 857, 857, 864, 864, 890, 890, 893, 893, 912, 912, 925, 925, 940, 940, 941, 941, 959, 959, 959, 959, 968, 968, 977, 977], "X": [33, 33, 40, 40, 44, 44, 46, 46, 47, 47, 51, 51, 72, 72, 74, 74, 79, 79, 81, 81, 82, 82, 82, 82, 95, 95, 95, 95, 110, 110, 111, 111, 114, 114, 119, 119, 122, 122, 129, 129, 130, 130, 145, 145, 148, 148, 155, 155, 172, 172, 175, 175, 179, 179, 189, 189, 194, 194, 196, 196, 211, 211, 244, 244, 244, 244, 251, 251, 251, 251, 263, 263, 268, 268, 275, 275, 279, 279, 282, 282, 307, 307, 308, 308, 319, 319, 322, 322, 331, 331, 336, 336, 352, 352, 356, 356, 364, 364, 366, 366, 374, 374, 387, 387, 392, 392, 394, 394, 396, 396, 416, 416, 422, 422, 424, 424, 427, 427, 445, 445, 474, 474, 506, 506, 518, 518, 531, 531, 537, 537, 558, 558, 570, 570, 575, 575, 603, 603, 623, 623, 660, 660, 680, 680, 856, 856, 866, 866, 891, 891, 901, 901, 909, 909, 922, 922, 935, 935, 941, 941, 962, 962, 962, 962, 964, 964, 980, 980]}, "dispersion_cm-1": {"(ζ, 0, 0)": {"ζ = 0": [0, 0, 0, 43, 43, 47, 49, 49, 49, 50, 50, 50, 52, 52, 52, 70, 70, 74, 77, 77, 81, 81, 87, 88, 88, 88, 104, 104, 104, 105, 105, 105, 111, 111, 111, "…", 936, 936, 936, 936, 943, 943, 974, 974, 974, 974, 974, 974], "ζ = 1/4*": [24, 24, 34, 44, 44, 45, 45, 47, 49, 49, 50, 52, 59, 59, 60, 71, 71, 77, 78, 80, 81, "…", 953, 966, 966, 971, 971, 979, 979], "ζ = 1/2": [33, 33, 40, 40, 44, 44, 46, 46, 47, 47, 51, 51, 72, 72, 74, 74, 79, 79, 81, 81, 82, 82, 82, 82, 95, 95, 95, 95, 110, 110, "…", 935, 935, 941, 941, 962, 962, 962, 962, 964, 964, 980, 980]}, "(ζ, ζ, 0)": {"ζ = 0": [0, 0, 0, 43, 43, 47, 49, 49, 49, 50, 50, 50, 52, 52, 52, 70, 70, 74, 77, 77, 81, 81, 87, 88, 88, 88, 104, 104, 104, 105, 105, 105, 111, 111, 111, "…", 936, 936, 936, 936, 943, 943, 974, 974, 974, 974, 974, 974], "ζ = 1/4*": [25, 27, 39, 41, 42, 44, 45, 46, 49, 50, 51, 53, 60, 61, 62, "…", 965, 969, 972, 978, 979], "ζ = 1/2": [30, 30, 39, 39, 44, 44, 49, 49, 50, 50, 54, 54, 55, 55, 71, 71, 72, 72, 78, 78, 86, 86, 89, 89, 91, 91, 93, 93, 99, 99, "…", 941, 941, 959, 959, 959, 959, 968, 968, 977, 977]}, "(ζ, ζ, ζ)": {"ζ = 0": [0, 0, 0, 43, 43, 47, 49, 49, 49, 50, 50, 50, 52, 52, 52, 70, 70, 74, 77, 77, 81, 81, 87, 88, 88, 88, 104, 104, 104, 105, 105, 105, 111, 111, 111, "…", 936, 936, 936, 936, 943, 943, 974, 974, 974, 974, 974, 974], "ζ = 1/4*": [30, 30, 35, 43, 43, 45, 45, 46, 47, 50, 50, 54, 63, 63, 65, 67, 67, 78, 78, 81, 81, 85, 87, 87, "…", 950, 958, 958, 968, 975, 978, 978], "ζ = 1/2": [9, 9, 34, 34, 34, 46, 46, 46, 47, 47, 47, 55, 55, 55, 71, 71, 81, 81, 86, 86, 86, 91, 91, 91, 93, 96, 96, 101, 110, 110, 110, 112, 112, 112, 122, 122, 122, "…", 940, 940, 941, 941, 941, 957, 961, 961, 961, 973, 973, 973]}}, "density_of_states": {"bin_width_cm-1": 50, "percent_of_modes": [6, 11, 10, 7, 6, 8, 8, 8, 6, 3, 4, 4, 3, 1, 0, 0, 0, 4, 5, 4]}, "mean_frequency_cm-1": 372, "mean_frequency_by_element_cm-1": {"Pb": 83, "Nd": 129, "Al": 495, "O": 428}, "debye_temperature_of_the_mean_frequency_K": 713, "widest_gap_cm-1": 117, "branch_groups": [{"branches": 144, "range_cm-1": [0, 732], "kinetic_energy_percent": {"O": 53, "Al": 22, "Pb": 17}}, {"branches": 4, "range_cm-1": [849, 874], "kinetic_energy_percent": {"O": 76, "Al": 24}}, {"branches": 20, "range_cm-1": [882, 980], "kinetic_energy_percent": {"O": 80, "Al": 20}}], "zero_point_energy_meV_per_atom": 69.1, "vibrational_free_energy_meV_per_atom": {"50 K": 69, "100 K": 66, "200 K": 54, "298 K": 34, "600 K": -62, "1000 K": -244}, "vibrational_entropy_J_per_K_mol_atoms": {"50 K": 2.9, "100 K": 7.5, "200 K": 15.9, "298 K": 22.7, "600 K": 37.4, "1000 K": 49.4}, "isochoric_heat_capacity_J_per_K_mol_atoms": {"50 K": 4.6, "100 K": 9.1, "200 K": 15.3, "298 K": 18.7, "600 K": 22.7, "1000 K": 24.1}, "isochoric_specific_heat_at_298_K_J_per_g_K": 0.34, "mean_on_site_force_constant_N_per_m": {"Pb": 123, "Nd": 181, "Al": 480, "O": 244}, "rms_displacement_along_one_axis_at_298_K_Å": null, "rms_displacement_along_one_axis_at_0_K_Å": null}, "structure": {"origin_choice": 2, "cell": {"a": 9.546}, "sites": [["Pb", "8e", 0.3827, 0.3827, 0.3827], ["Nd", "4b", 0, 0, 0], ["Al", "12f", 0.5, 0.25, 0.75], ["O", "8e", 0.1418, 0.1418, 0.1418], ["O", "24k", 0.0938, 0.0938, 0.7635]], "relaxed_in": "r²SCAN", "starting_structure": "a measured one from the Crystallography Open Database"}, "ground_state": {"method": "r²SCAN", "program": "our DFT code", "energy_above_hull_meV_per_atom": 16, "magnetic_order_without_4f_moments": "none"}, "notes_on_the_results": {"notes": ["The mode of 9 cm⁻¹ at R is within the calculation's noise of zero, and so might be imaginary.", "The optical frequencies at Γ are without the shift of the longitudinal modes, which takes none above the highest.", "The zone's boundary is listed only where a wave doubles the cell. The softest mode there has 82% of its kinetic energy on O and 16% on Al. O moves furthest.", "A mode at Γ or on the zone's boundary is too soft, beside the calculation's noise, to be sure of its frequency or that it's real, so the displacements are unsettled and may be far off, and the sums at 50 to 200 K are less sure than the rest.", "The remaining notes are on the crystal's structure and ground state.", "The ground state's band edges weren't searched for again with spin–orbit coupling, so its gap with that may be too wide."]}, "run_times": {"this_property": ["Our DFT code, r²SCAN single point (56 atoms, 16 k-points): 34 s on 4 vCPUs (AMD EPYC).", "Our DFT code, r²SCAN single point, 43 runs: from 25 s (56 atoms, 16 k-points) to 80 s (112 atoms, 8 k-points) on 16 vCPUs, summing to 36 min.", "Our DFT code, r²SCAN DFPT permittivity and Born charges with their ground state (56 atoms, 3×3×3 k-mesh): 2.3 min on 16 vCPUs (AMD EPYC).", "phonopy, phonon spectrum and thermal properties from given force constants (56 atoms): 7 s on 4 vCPUs (AMD EPYC).", "phonopy, phonon density of states from given force constants (56 atoms): 4 s on 4 vCPUs (AMD EPYC).", "phonopy, phonon dispersion from given force constants (56 atoms): 2 s on 4 vCPUs (AMD EPYC).", "Together these used 10 vCPU-hours."]}}